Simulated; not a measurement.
{"formula": "RbLaTeBr2", "space_group": "Cmcm", "property": "refractive index and optical absorption", "method": {"name": "r²SCAN+rVV10 by independent particles, moved to HSE06's gap, without excitons, local fields, phonons or spin–orbit coupling", "program": "dft", "known_error": "In our tests on 54 crystals with direct gaps over 1.2 eV, it missed the refractive index measured below the gap by 3% on average, while Abbe numbers were about a quarter too high, and absorption near the edge was often only half the measured."}, "notes": ["If p, d or f levels of Te form a band edge, spin–orbit coupling mixes them, which can shrink the spread between polarisations. r²SCAN+rVV10 misplaces the f levels of La, so the transitions from or to them are unreliable.", "The onsets share the error of HSE06's gap. In our tests on 150 semiconductors to which it gave 1 to 4 eV, HSE06 missed the measured gap by 0.3 eV on average, and was up to about 1 eV too narrow in ionic ones.", "Coordinates of k are in the reciprocal axes of the conventional cell.", "The remaining notes are on the crystal's structure and ground state.", "The gap in r²SCAN+rVV10 is typically 20 to 30% too narrow, by our tests.", "With spin–orbit coupling a gap in r²SCAN+rVV10 is usually too narrow, so it needn't be nearer the real one than the gap without."], "caution": "Some of these results are doubtful; see the notes after them.", "values": {"refractive_index_at_long_wavelengths": 2.11, "electronic_permittivity": 4.47, "refractive_index_at_589_nm": 2.22, "refractive_index_at_589_nm_by_polarisation": {"along a": 2.33, "along b": 2.03, "along c": 2.3}, "birefringence_at_long_wavelengths": 0.231, "birefringence_at_589_nm": 0.298, "abbe_number": null, "onset_of_direct_absorption_at_1_per_μm_eV": 1.78, "onset_above_band_gap_eV": 0.0, "onset_of_direct_absorption_at_10_per_μm_eV": 3.5, "direct_absorption_at_589_nm_per_μm": 4.6, "efficiency_of_an_ideal_solar_cell_0.5_μm_thick_by_direct_absorption_percent": 26.9}, "structure": {"cell": {"a": 4.614, "b": 18.727, "c": 9.12}, "sites": [["Rb", "4c", 0, 0.2909, 0.25], ["La", "4a", 0, 0, 0], ["Te", "4c", 0, 0.4978, 0.25], ["Br", "8f", 0, 0.1552, 0.0018]], "relaxed_in": "r²SCAN+rVV10", "starting_structure": "a calculated one from the Alexandria database"}, "ground_state": {"method": "r²SCAN+rVV10", "program": "dft", "energy_above_hull_meV_per_atom": 81, "magnetic_order": "none"}, "notes_on_the_results": {"notes": ["Every transition is moved up by 0.27 eV, which makes the least direct gap 1.78 eV, as in HSE06. That is also its band gap.", "The transition across r²SCAN+rVV10's least direct gap, at the zone-boundary point k = (0, 1, 0), is allowed: its Kane energy 2|p|²/m is 1.18 eV, as a mean over polarisations (0.00 along a, 0.00 along b and 3.6 along c). That is summed over the 2 transitions within about 0.03 eV of the lowest. Another strong transition lies only 0.06 eV higher, and isn't counted.", "Some polarisation reaches 1 per μm at 1.78 eV, and at 3.70 eV all of them do, a spread of 1.92 eV. By axis, it is first reached at 1.81 eV along a, 3.70 eV along b and 1.78 eV along c.", "Up to 9 eV, the mean ε₂, smoothed by 0.1 eV, has 5 peaks, of which the lowest in energy and the most prominent are 1.0 at 2.0 eV, 5.3 at 3.6 eV, 5.2 at 5.9 eV and 3.9 at 7.9 eV.", "Light of 589 nm lies above the direct gap, so the index there is the real part of a complex one, which we haven't tested and which can change fast with the wavelength. The mean index doesn't rise from 656 nm to 486, where it is 2.34 and 2.23, so it has no Abbe number.", "Sunlight (AM1.5G) offers 20.2 mA/cm² above the band gap of 1.78 eV, of which a film 500 nm thick on a mirror, with no reflection at its front, absorbs 19.7. With only the radiative loss of a perfect absorber with that gap, a film's efficiency would be 26.9%.", "Spin–orbit coupling, which is left out, narrows the least direct gap by 0.28 eV, and may move the onsets by as much. The absorption at 589 nm could then be much stronger."]}, "run_times": {"this_property": ["HSE06 single point with band energies (10 atoms, 48 k-points, bands at 1 k-point): 17 s on 32 vCPUs (Intel Xeon).", "r²SCAN+rVV10 single point with independent-particle optics (10 atoms, 48 k-points, 141 bands, k·p interpolation between the k-points): 76 s on 4 vCPUs (Intel Xeon).", "r²SCAN+rVV10 single point with independent-particle optics (10 atoms, 48 k-points, 1 k-point for the optics, 46 empty bands): 41 s on 4 vCPUs (Intel Xeon).", "Together these used 17 vCPU-minutes."]}}